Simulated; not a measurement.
{"formula": "NH4VBr3", "space_group": "P6_3", "property": "effective masses", "method": {"name": "r²SCAN+U+rVV10 without spin–orbit coupling or phonons, as the bare bands' conductivity masses, averaged over each edge's carriers at 300 K", "program": "The DFT code and BoltzTraP2 26.3.1"}, "notes": ["A carrier's mass is the harmonic mean over directions.", "The distance to the next band is the least at one k-point, among the states within 0.1 eV of the edge.", "The masses are averaged over magnetic domains.", "Spin–orbit coupling splits a degenerate valence top, and can make the holes' density-of-states mass lighter.", "The moments are held in their order, which a real crystal may have lost at 300 K. Another order, even of nearly the same energy, can halve or double a heavy mass.", "These masses can depend strongly on the U, and with the same U two codes differed by a quarter in one of our tests. Real carriers in such a crystal may hop as small polarons, which are left out.", "The remaining notes are on the crystal's structure and ground state.", "In our tests on five chlorides and bromides, the gap in r²SCAN with a U was up to 1.5 eV too narrow.", "r²SCAN+U+rVV10 can choose the wrong magnetic order, or give one to a crystal that really has none."], "caution": "Some of these results are doubtful; see the notes after them.", "structure": {"cell": {"a": 7.387, "c": 6.303}, "sites": [["N", "2b", "1/3", "2/3", 0], ["H", "2b", "1/3", "2/3", 0.1625], ["H", "6c", 0.2004, 0.5343, 0.949], ["V", "2a", 0, 0, 0.205], ["Br", "6c", 0.1254, 0.7974, 0.4545]], "relaxed_in": "r²SCAN+U+rVV10 (U = 1 eV on V)", "starting_structure": "a calculated one from the Open Quantum Materials Database"}, "values": {"electron_mass_mₑ": 6.0, "electron_masses_by_direction_mₑ": {"in the ab plane": 4.6, "along c": 15}, "electron_density_of_states_mass_mₑ": 11, "effective_density_of_conduction_states_at_300_K_per_cm3": 9.4e+20, "distance_to_the_next_conduction_band_of_its_spin_eV": 0.0, "hole_mass_mₑ": 6.9, "hole_masses_by_direction_mₑ": {"in the ab plane": 11, "along c": 3.9}, "hole_density_of_states_mass_mₑ": 10, "effective_density_of_valence_states_at_300_K_per_cm3": 8.4e+20, "distance_to_the_next_valence_band_of_its_spin_eV": 0.0}, "ground_state": {"method": "r²SCAN+U+rVV10", "program": "dft", "energy_above_hull_meV_per_atom": 3, "magnetic_order": "antiferromagnetic"}, "notes_on_the_results": {"notes": ["Two bands of one spin meet at the valence top, to within 5 meV.", "The magnetic cell is twice as large as the crystal's primitive cell. That folds the bands, so the next band can be the same one, brought from another wavevector."], "on_the_method": {"known_error": "We have no test on magnets or on bands as narrow as its electrons' and holes', whose masses depend strongly on the functional and the U, and whose real carriers often hop as small polarons."}}, "run_times": {"this_property": ["r²SCAN+U+rVV10 single point with band energies, 6 runs (36 atoms, 80 k-points, spin-polarised): from 30 s (bands at 1 k-point) to 5.1 min (bands at 320 k-points) on 16 vCPUs (Intel Xeon), summing to 20 min.", "BoltzTraP2, band interpolation and Boltzmann transport (36 atoms, 22 bands, 494 irreducible k-points): 5 s on 4 vCPUs (AMD EPYC).", "Together these used 5.4 vCPU-hours."]}}